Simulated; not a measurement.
{"material": "amorphous Ge₂₅Sb₁₅Se₆₀", "nominal_atomic_percent": {"Ge": 25.0, "Sb": 15.0, "Se": 60.0}, "how_its_cells_were_made": "A learned potential (a NEP) cooled 6 melts of about 100 atoms (starting temperature 1200 K) at 0.7 K/ps, under 0.3 GPa, and another, PET-MAD, annealed them. VASP, in r²SCAN+rVV10 without spin, then relaxed each glass's atoms and volume at 0 K. The melts were cooled under a load, which was chosen to bring six trial glasses near their measured densities. So fast a quench leaves more disorder than a real glass has, and the composition may really crystallise or unmix.", "cell": "Number 6 of 6. One cell's values scatter about the glass's.", "atoms_in_the_cell": {"Ge": 26, "Sb": 16, "Se": 62}, "structure": {"method": "A learned potential's quench, last relaxed in r²SCAN+rVV10 by our DFT code.", "cubic_cell_side_angstrom": 14.749, "positions_angstrom": {"Ge": [[1.13, 12.32, 9.61], [4.05, 8.53, 7.7], [10.74, 0.5, 0.39], [4.38, 2.48, 5.61], [14.48, 5.14, 0.44], [9.89, 1.03, 5.61], [4.79, 8.31, 10.74], [4.37, 2.11, 12.69], [3.48, 12.22, 11.85], [7.53, 2.16, 1.06], [6.8, 7.21, 9.41], [14.12, 2.02, 0.28], [14.08, 2.61, 8.66], [7.97, 13.8, 8.41], [6.36, 7.81, 1.27], [0.37, 10.59, 6.43], [5.07, 4.74, 8.24], [11.39, 4.29, 6.87], [10.89, 1.18, 8.76], [7.99, 10.46, 3.81], [9.55, 12.82, 2.19], [11.35, 11.06, 1.35], [2.28, 11.41, 0.1], [11.79, 10.38, 4.84], [1.85, 1.13, 6.76], [10.88, 8.16, 9.68]], "Sb": [[12.61, 5.75, 12.17], [6.36, 14.63, 0.03], [9.29, 8.52, 13.77], [9.04, 11.72, 11.11], [11.27, 11.52, 7.89], [10.19, 3.55, 3.04], [2.79, 7.46, 0.01], [5.46, 1.41, 9.59], [7.51, 6.28, 3.19], [5.12, 11.43, 2.29], [14.73, 10.36, 2.58], [14.36, 6.34, 8.67], [6.58, 4.77, 12.99], [14.56, 11.71, 11.94], [1.47, 2.32, 3.39], [3.22, 9.36, 5.26]], "Se": [[4.11, 0.39, 6.89], [12.41, 2.11, 10.27], [10.17, 12.01, 5.13], [7.76, 14.65, 6.25], [7.43, 9.99, 1.29], [12.66, 0.68, 13.72], [7.73, 9.71, 12.05], [13.52, 12.09, 1.09], [4.11, 8.2, 2.1], [6.65, 1.8, 12.08], [2.47, 11.63, 6.25], [5.63, 11.04, 4.81], [13.79, 11.83, 4.84], [0.8, 0.29, 4.84], [0.71, 4.2, 9.69], [1.46, 6.03, 1.76], [0.52, 0.56, 8.62], [4.41, 11.07, 13.91], [6.13, 13.8, 2.5], [2.89, 7.27, 9.32], [11.38, 10.03, 13.9], [11.94, 9.11, 2.84], [9.21, 0.25, 10.1], [8.5, 11.44, 8.48], [7.82, 2.43, 3.43], [0.93, 9.43, 14.66], [13.2, 3.64, 1.77], [0.43, 3.57, 13.52], [11.66, 14.59, 7.05], [11.73, 9.07, 6.79], [3.94, 1.01, 14.71], [13.11, 6.91, 14.43], [0.78, 0.61, 1.48], [9.69, 2.63, 0.05], [6.18, 4.07, 0.75], [14.15, 10.84, 8.58], [10.6, 5.41, 5.0], [11.79, 5.6, 8.82], [8.44, 8.22, 4.6], [9.61, 5.77, 1.77], [6.26, 3.61, 6.3], [5.99, 7.35, 13.71], [11.2, 14.7, 2.62], [9.37, 13.51, 14.4], [2.31, 3.46, 6.41], [13.43, 3.19, 6.43], [1.52, 13.18, 13.36], [9.6, 2.86, 7.59], [4.1, 2.13, 3.3], [14.12, 7.49, 11.0], [4.04, 4.46, 12.51], [8.78, 8.18, 8.48], [2.17, 12.1, 2.37], [3.2, 1.15, 10.85], [5.84, 6.98, 7.11], [7.14, 4.86, 9.71], [4.96, 10.2, 9.12], [0.62, 8.41, 5.68], [5.93, 13.6, 9.6], [10.18, 6.87, 11.82], [1.88, 10.36, 11.05], [11.35, 10.7, 10.54]]}}, "density": {"method": "The volume that VASP's r²SCAN+rVV10 gave after the learned potential's quench.", "known_error": "It was about 4% under the measured density in 32 chalcogenide glasses and films.", "g_per_cm3": 4.52}, "thermal_conductivity": {"method": "Calculated by the harmonic theory of Allen and Feldman, in r²SCAN+rVV10 without spin, by our plane-wave PAW DFT code. That relaxed the cell's atoms again at its volume, to 0.003 eV/Å, and found its force constants by perturbation theory, at 300 eV and Γ. They were interpolated to 4×4×4 wavevectors, with the long-ranged forces of the Born charges. A mode's diffusivity sums its couplings to the others by the heat flux, and we gave that sum's delta function a Gaussian's standard deviation of 0.36 meV, which is four spacings of the lower half of the modes. The modes have Bose–Einstein statistics, and the structure is frozen at every temperature. Anharmonicity, the long free paths of sound waves, any electrons' heat and a film's interfaces are left out.", "known_error": "It usually reads low, and it failed its check on changes. For about 35 chalcogenide glasses and films at room temperature, it gave a median of about 0.75 of the measured value, and 0.6 to 1.15 for eight in ten. Most bulk selenides read about 0.7, as did Ge₂Sb₂Te₅, the best-measured film, while one laboratory's films and two Te-rich glasses mostly read high. It followed the changes among bulk Ge–Ga–Se glasses, but among like tellurides it did worse than assuming none. Other temperatures are unchecked, and many such glasses soften or crystallise below 600 K.", "cautions": ["Some of these results are doubtful; see the notes after them."], "at_300_k_w_per_m_k": 0.152, "along_x_y_and_z_at_300_k_w_per_m_k": [0.158, 0.134, 0.164], "by_temperature_w_per_m_k": {"100 K": 0.137, "150 K": 0.145, "200 K": 0.149, "250 K": 0.151, "300 K": 0.152, "400 K": 0.153, "500 K": 0.154, "600 K": 0.154}, "notes_on_the_results": {"cautions": ["In this cell, some interpolated modes away from Γ are imaginary, and are left out."]}}, "dielectric_response": {"method": "Perturbation theory in r²SCAN+rVV10 by our DFT code, on one shifted k-point, with the ions' part from the harmonic modes at Γ. One soft mode can dominate that part in a cell.", "known_error": "These weren't checked against measurements, and defect levels in a quenched cell's gap can inflate them. In 99 chalcogenide cells the electronic constant was a median 6% above that of a method in VASP, and the static one 9%.", "electronic_dielectric_constant": 7.99, "static_dielectric_constant": 16.8, "mean_born_charges_e": {"Ge": 2.21, "Sb": 2.84, "Se": -1.66}}, "run_times": ["r²SCAN+rVV10 relaxation, perturbation theory with a field and Allen–Feldman sums in our DFT code (104 atoms): 3,147 s on 16 vCPUs (AMD EPYC)."]}